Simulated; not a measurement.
{"title": "A matched pair for the selective deposition of HfO₂: Hf(OtBu)₄, with no inhibitor, on Cu(111) and on H-terminated SiC", "precursor": "Hf(OtBu)₄ [tetrakis(tert-butoxo)hafnium]", "series": ["Selective deposition: each precursor, with no inhibitor, on two surfaces. The first is bare Cu(111), and the second is 4H-SiC(0001), with one H on each top Si atom", "Selective deposition: Hf(OtBu)₄ [tetrakis(tert-butoxo)hafnium], with no inhibitor, on two surfaces. The first is bare Cu(111), and the second is each member in turn"], "method": "Plane-wave PAW DFT, on periodic slabs. Learned potentials quenched any glass and proposed the poses and paths, and r²SCAN+rVV10 refined the lowest, so it gives the structures, bond lengths and charges. The other functionals' energies are single points on those structures, with hybrids only where the slab has a gap. A lower pose or path may exist, and only a few sorts of first reaction were searched.", "known_errors": "Such calculations failed our test of whether they predict a measured selectivity. A kinetic rule, which we fixed beforehand, turned their energies into a call of growth on one surface, on the other, or with no selectivity. It was right for 22 of 50 published cases (44%), where always saying “no selectivity” is right for 25. Of the 25 selective cases it got 6 and had 3 backwards, and it called 9 of the other 25 selective. Where all the functionals agreed it was right for 19 of 38. On 24 further cases it got 11, as does that same guess. This tests the slabs, the energies and that rule together, and says nothing of any one energy's accuracy. The simpler comparisons of rates that are given here weren't tested themselves, and neither they nor the methods' agreement should be read as a forecast of whether or where a film grows. Each surface is one small, ideal patch, which is taken to stay as it is. A rate is that of the most reactive site that was found, however scarce, so a face with few such sites can seem as reactive as one with many. Steps, grain boundaries, dirt, later reactions, the precursor's decomposition in the gas and the growth of nuclei are left out, so a ratio of first steps' rates isn't a film's selectivity. This method's transition states missed our check against measurements: r²SCAN+rVV10 put 18 of 19, mostly of small molecules on silicon and metals, lower against the gas than experiments do, and was off by 0.38 eV on average (76% of their mean size, or 3.7 decades in a rate at 250 °C), and rev-vdW-DF2 by 0.30 eV (59%). A second check judged r²SCAN+rVV10's mean errors by pass marks that we fixed beforehand. Its measurements are mostly of small molecules, and its desorptions mostly of weakly bound ones, near 200 K. The 55 free-energy barriers to desorption from metals were 22% off, mostly too high, which passes, but is no better than guessing one value for all (rev-vdW-DF2 was 30% off, mostly too low, and misses). Without Au and Ag r²SCAN+rVV10's error is 32%, which would miss. The 31 on bare oxides and graphite were 18% off, which passes (rev-vdW-DF2 was 29% off, and misses). The 20 prefactors of desorption were 1.5 decades off, mostly too high, which only just passes, but is no better than guessing one value for all. The 16 free-energy barriers to a first reaction on metals were 26% off, mostly too low, which misses (rev-vdW-DF2 was 26% off, mostly too low, and misses). The 14 free-energy barriers to a layer's decomposition on metals were 51% off, mostly too high, which misses, and is no better than guessing one value for all (rev-vdW-DF2 was 50% off, and misses). The worst was four times too high, in a perfect layer that left its fragments no free site, and 3 more layers gave no value. The 10 chances that a precursor reacts at a collision were 4.2 decades off, too high in 8, which misses, and is no better than guessing one value for all (rev-vdW-DF2 was 4.0 decades off, too high in 8, and misses). About half of those references are our estimates from the dose that saturates a face, whereas the calculation is for its best site. The 12 chances that H₂ or CH₄ reacts at a collision with a metal were 1.6 decades off, too high in 12, which passes (rev-vdW-DF2 was 1.0 decades off, too high in 10, and passes). The 43 full layers' densities were 27% off, which misses. On metals the outcome was right for 42 of 43 molecules that react on heating, and 18 of 27 that leave whole, which misses. Another 5 of its slowest cases hadn't ended. No rate was checked for a precursor of Mo, Ru or Hf, on a native oxide, or for any precursor on a layer.", "definitions": "Energies are electronic ones, in eV, with no zero-point term. A binding energy, a top and a reaction energy count from the surface and the molecule apart, and are negative where they lie lower. A reaction's top is its highest saddle, or what stands in for one, and its products may lie higher still. Its barrier is that top above the whole molecule's bound state, as it's given. No barrier was searched between that state and the gas or a path's start, so the desorption barrier is taken as the binding's size. A reaction's values are those of the site where its path was followed, and its product may lie lower at another. A table of the fastest reaction's rates takes each method's own fastest at each temperature. A star marks what is bound to the surface, and ·H a molecule or ligand that has taken up a hydrogen.", "rates": {"about": "Rates are by transition-state theory, from each named method's energies on r²SCAN+rVV10's structures, with a value for each temperature. The spread is the range of the methods' logarithms. rev-vdW-DF2 and optB88-vdW are close kin, so their agreement shows little. Gases are ideal, with their translation, rigid rotation, symmetry number and spin. Calculated vibrations are r²SCAN+rVV10's harmonic ones, of the whole molecule and of the surface's light atoms that it engages. A small imaginary one counts as real, and any under 50 cm⁻¹ is raised to that. Estimated vibrations come from a rule of ours, which turns a gas's rigid motions into soft vibrations and is fitted to calculated ones, so their prefactors are only typical ones. On 919 calculated states, most of them outside that fit, it misses the free energy's thermal part by 12% on average (about 13-fold in a rate at 280 °C), and by far more with bulky ligands, so it's shifted to match a like calculated state where there is one. Every site is taken to cover 0.2 nm², to match the calculated one, to ignore its neighbours and to trap each molecule that strikes it while it's empty. Desorption follows from that by detailed balance. “At once” marks a constant over kT/h, about 10¹³ s⁻¹, where this theory fails and no spread is given. A reaction's rate is how fast an unreacted site is converted for good, if that were its only reaction. A product can fall back until its by-product leaves, or until a further step uses it up, which is assumed to take a second. Only the time that a site spends unreacted is counted, so a rate can exceed that step's. An H atom that splits off an arriving molecule on a metal is assumed not to return. The rate includes the wait for a molecule, so it can't exceed the collisions, and methods that all reach that limit may still differ on the barrier. Tunnelling, other conformers and a weakly bound molecule's free gliding are left out, so the spread isn't the whole error. These are single steps on an ideal face, and not rates of growth.", "celsius": [150, 250, 350], "pressures_Pa": {"precursor": 10}}, "surfaces": {"Cu(111)": {"is": "bare Cu(111)", "work_function_eV": {"r²SCAN+rVV10": 4.94}}, "H-terminated SiC": {"is": "4H-SiC(0001), with one H on each top Si atom", "note": "It ends on a hexagonally stacked bilayer, which is one of this polytype's two sorts of terrace.", "slab's_band_edges_from_the_vacuum_eV": {"r²SCAN+rVV10": {"highest_filled": -6.13, "lowest_empty": -2.81}, "HSE06-D3(BJ)": {"highest_filled": -6.5, "lowest_empty": -2.59}}}}, "precursor_on_the_clean_surfaces": {"Cu(111)": {"cell": "1.48 nm², 108 atoms before the gas, 3×3 k-points and 540 eV", "whole_molecule": {"held_by": "4 bonds between its Hf and the face's Cu and 2 bonds between its O and the face's Cu", "shortest_distances_Å": {"its Hf to the face's Cu": 2.94, "its O to the face's Cu": 2.05}, "its_most_stretched_bond": "Hf–O, by 10%", "bader_charge_of_the_bound_molecule_e": -0.1, "binding_energy_eV": {"r²SCAN+rVV10": -1.62, "rev-vdW-DF2": -0.87, "optB88-vdW": -1.29, "spread": "0.75 eV (46%)"}, "vibrations": "calculated", "desorption": {"log10_prefactor_per_second_at_250_C": 22.0, "log10_rate_constant_per_second": {"r²SCAN+rVV10": [2.8, 6.5, 8.9], "rev-vdW-DF2": [11.7, "at once", "at once"], "optB88-vdW": [6.7, 9.7, 11.6], "spread": [8.9, null, null]}}}, "fastest_reaction_by_r²SCAN+rVV10_at_250_C": {"equation": "Hf(OtBu)₄ → Hf(OtBu)₃* + OtBu*", "doubts": ["Some of these results are doubtful; see the notes after them."], "sort": "scission of its Hf–OtBu bond", "lengths_at_its_top_Å": {"Hf–O, parting": 3.09}, "bader_charge_of_the_gas's_atoms_at_its_end_e": -0.12, "barrier_eV": {"r²SCAN+rVV10": 0.59, "rev-vdW-DF2": 0.52, "optB88-vdW": 0.53, "spread": "0.07 eV (12%)"}, "top_eV": {"r²SCAN+rVV10": -1.03, "rev-vdW-DF2": -0.35, "optB88-vdW": -0.76, "spread": "0.68 eV (66%)"}, "reaction_energy_eV": {"r²SCAN+rVV10": -1.97, "rev-vdW-DF2": -1.26, "optB88-vdW": -1.66, "spread": "0.71 eV (36%)"}, "vibrations": "calculated", "log10_prefactor_per_second_at_250_C": 13.8, "notes_on_the_results": {"doubts": ["By r²SCAN+rVV10 at 250 °C its product mostly falls back, so its rate rests on the assumed further step, and would be higher if that is quicker, as when its parts move apart on the metal or one of them desorbs.", "On its path the molecule comes near its periodic image, so the values include that contact.", "Its reaction energy is that of a lower form of the product, to which no way was calculated."]}}, "log10_rate_of_the_fastest_reaction_per_site_per_second": {"r²SCAN+rVV10": [4.1, 3.0, 0.1], "rev-vdW-DF2": [-1.0, -3.8, -5.7], "optB88-vdW": [3.6, 0.0, -2.5], "spread": [5.1, 6.8, 5.8]}, "other_reactions": [{"equation": "Hf(OtBu)₄ → C₁₆H₃₅HfO₄* + H*, by C–H scission", "doubts": ["Some of these results are doubtful; see the notes after them."], "r²SCAN+rVV10": {"top_eV": -0.35, "reaction_energy_eV": -1.03}, "notes_on_the_results": {"doubts": ["Its reaction energy is that of a lower form of the product, to which no way was calculated."]}}]}, "H-terminated SiC": {"cell": "1.56 nm², 190 atoms before the gas, 1×1 k-points and 540 eV", "whole_molecule": {"held_by": "no bond or hydrogen bond, going by distances", "shortest_distances_Å": {"its H to the face's H": 2.51}, "bader_charge_of_the_bound_molecule_e": -0.02, "binding_energy_eV": {"r²SCAN+rVV10": -0.68, "rev-vdW-DF2": -0.66, "optB88-vdW": -0.97, "HSE06-D3(BJ)": -0.91, "ωB97M-V": -0.88, "spread": "0.31 eV (46%)"}, "vibrations": "calculated", "desorption": {"log10_rate_constant_per_second": {"r²SCAN+rVV10": [11.9, "at once", "at once"], "rev-vdW-DF2": [12.1, "at once", "at once"], "optB88-vdW": [8.4, 10.4, 11.8], "HSE06-D3(BJ)": [9.1, 11.0, 12.3], "ωB97M-V": [9.5, 11.3, 12.5], "spread": [3.7, null, null]}}}, "fastest_reaction_by_r²SCAN+rVV10_at_250_C": {"equation": "Si–H* + Hf(OtBu)₄ → Si–Hf(OtBu)₃* + tBuOH", "doubts": ["Some of these results are doubtful; see the notes after them."], "sort": "exchange of its OtBu with the face's Si–H", "lengths_at_its_top_Å": {"Si–H, parting": 2.47, "H–O, forming": 0.99, "Hf–Si, forming": 4.02}, "barrier_eV": {"r²SCAN+rVV10": 2.23, "rev-vdW-DF2": 2.19, "optB88-vdW": 2.11, "HSE06-D3(BJ)": 2.16, "ωB97M-V": 2.18, "spread": "0.12 eV (5%)"}, "top_eV": {"r²SCAN+rVV10": 1.55, "rev-vdW-DF2": 1.53, "optB88-vdW": 1.14, "HSE06-D3(BJ)": 1.25, "ωB97M-V": 1.3, "spread": "0.41 eV (26%)"}, "reaction_energy_with_the_by_product_in_the_gas_eV": {"r²SCAN+rVV10": 0.95, "rev-vdW-DF2": 0.93, "optB88-vdW": 0.71, "HSE06-D3(BJ)": 0.54, "ωB97M-V": 0.73, "spread": "0.41 eV (43%)"}, "vibrations": "calculated and estimated", "log10_prefactor_per_second_at_250_C": 8.7, "notes_on_the_results": {"doubts": ["A constrained structure stands in for its transition state, so its rate is rough."]}}, "log10_rate_of_the_fastest_reaction_per_site_per_second": {"r²SCAN+rVV10": [-26.2, -22.4, -19.8], "rev-vdW-DF2": [-26.0, -22.3, -19.7], "optB88-vdW": [-21.3, -18.5, -16.5], "HSE06-D3(BJ)": [-22.6, -19.5, -17.4], "ωB97M-V": [-23.2, -20.0, -17.8], "spread": [4.9, 3.9, 3.3]}, "other_reactions": [{"equation": "Si–H* + Hf(OtBu)₄ → Si–OtBu* + HfH(OtBu)₃", "doubts": ["Some of these results are doubtful; see the notes after them."], "r²SCAN+rVV10": {"top_eV": 2.28, "reaction_energy_with_the_by_product_in_the_gas_eV": 0.7}, "notes_on_the_results": {"doubts": ["Another proposed path, which might be lower, came to nothing in DFT."]}}]}}, "comparison": {"about": "These are calculated steps on ideal slabs, and no forecast of whether or where a film grows, even where the methods agree. A rule that we built on such steps called 22 of 50 published cases of selective deposition rightly (44%), where always saying “no selectivity” gets 25. What follows comes from the same states as the rates above. The precursor's uptake is how often an empty site gains it for at least a second. Where the bound molecule stays that long, every collision is assumed to count, less any that a calculated saddle before that state turns back. Otherwise it's the collisions times the chance of its likeliest reaction that leaves its central atom there. It has a range where a product can fall back or carry that atom off, or where the whole molecule, if it ignored its neighbours, would fill most sites but leaves within a second, as the further step that uses that state up takes a second or no time. Where r²SCAN+rVV10 has a by-product leave within that second, its calculated exit is the further step, and gives no range.", "log10_of_the_precursor's_uptake_on_Cu(111)_over_that_on_H-terminated SiC": {"r²SCAN+rVV10": [30.2, 25.4, "19.9 to 23.5"], "rev-vdW-DF2": [25.0, "18.5 to 21.4", "14.0 to 18.3"], "optB88-vdW": [24.9, "18.5 to 21.5", "14.0 to 18.4"], "spread": [5.3, 6.9, 5.9]}, "at_250_C": "By r²SCAN+rVV10, on Cu(111) the precursor is taken up by reacting (Hf(OtBu)₄ → Hf(OtBu)₃* + OtBu*), at about 10^3 s⁻¹. On H-terminated SiC the precursor is taken up by reacting (Si–H* + Hf(OtBu)₄ → Si–Hf(OtBu)₃* + tBuOH), at under 10^-10 s⁻¹. On H-terminated SiC the top is no saddle, so the rate is rough. Its calculated uptake is at least tenfold faster on Cu(111) by all 3 methods."}, "run_times": {"about": "Measured hours of all the calculations that this pair draws on, most of which other records share. A card is a GPU.", "programs": ["dft", "dft", "PET-MAD-S 1.6.0", "dft-python", "simple-dftd3 1.7"], "r²SCAN+rVV10": {"core_hours": 2674.52}, "rev-vdW-DF2": {"core_hours": 100.79}, "optB88-vdW": {"core_hours": 132.41}, "HSE06-D3(BJ)": {"core_hours": 18.65}, "ωB97M-V": {"core_hours": 102.27, "card_hours": 0.01}, "searches, and other runs": {"core_hours": 387.59, "card_hours": 0.13}}}